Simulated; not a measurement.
{"formula": "K2TlRhF6", "space_group": "Fm-3m", "property": "Bader charges", "method": {"name": "r²SCAN, with Bader's analysis of the density", "program": "our DFT code", "known_error": "In our tests on over 100 crystals, our DFT code's and VASP's mean charges of an element differed by 0.01 e in the median, and by about 0.3 e at most, in perchlorates, where our DFT code's match a calculation with all the electrons."}, "notes": ["A Bader charge is not an oxidation state: in a salt it's usually smaller, and in an alloy it also counts how the atoms share the space.", "Our own script averages the atoms' charges, and gives any maximum of the density on a bond between two like atoms of a non-metal or metalloid to those atoms.", "The values leave out spin–orbit coupling.", "The remaining notes are on the crystal's structure and ground state.", "In our tests on compounds of Rh, Ir, Pd, Pt or Au with oxygen or a halogen, the gap in r²SCAN was typically 30 to 50% narrower than HSE06's, which may itself be too wide.", "With spin–orbit coupling a gap in r²SCAN is usually too narrow, so it needn't be nearer the real one than the gap without."], "structure": {"cell": {"a": 9.032}, "sites": [["K", "8c", 0.25, 0.25, 0.25], ["Tl", "4a", 0, 0, 0], ["Rh", "4b", 0.5, 0.5, 0.5], ["F", "24e", 0.2806, 0, 0]], "relaxed_in": "r²SCAN", "starting_structure": "a calculated one from the Materials Project"}, "values": {"mean_charges_e": {"K": 0.92, "Tl": 0.93, "Rh": 1.62, "F": -0.73}, "mean_basin_volumes_Å3": {"K": 23.2, "Tl": 25.5, "Rh": 11.9, "F": 16.7}}, "ground_state": {"method": "r²SCAN", "program": "our DFT code", "energy_above_hull_meV_per_atom": 74, "magnetic_order": "none"}, "run_times": {"this_property": ["Our DFT code, r²SCAN single point with Bader charges (10 atoms, 6×6×6 k-mesh): 4 s on 4 vCPUs (AMD EPYC)."]}}